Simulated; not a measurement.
{"formula": "Sb2S6O21", "space_group": "P-1", "property": "point defect", "of": {"defect": "F on O's site", "site": ["O", "2i", 0.0026, 0.2937, 0.4357]}, "method": {"name": "r²SCAN+rVV10 supercell at one k-point, searched from several starting structures in PBEsol, corrected for its size, and set against HSE06's band edges", "program": "VASP 6.6.1, with our DFT code for the band edges and the permittivity, and pydefect 0.10.1 for the correction", "known_error": "Twenty donors' levels were 0.15 eV from measured ones on average, but the seven deeper than 0.1 eV were 0.4 off and the worst 1.4; formation energies were 0.5 eV off for Schottky and Frenkel pairs, nearly all in halides, and a like calculation of neutral oxygen vacancies was 0.8 eV off."}, "notes": ["Only the nearest neighbours are listed, so longer bonds may be left out.", "The remaining notes are on the crystal's structure and ground state.", "The gap in r²SCAN+rVV10 is typically 20 to 30% too narrow, by our tests.", "With spin–orbit coupling a gap in r²SCAN+rVV10 is usually too narrow, so it needn't be nearer the real one than the gap without."], "caution": "Some of these results are doubtful; see the notes after them.", "structure": {"cell": {"a": 6.625, "b": 9.602, "c": 12.172, "alpha": 87.78, "beta": 83.79, "gamma": 83.77}, "sites": [["Sb", "2i", 0.211, 0.4079, 0.2856], ["Sb", "2i", 0.2356, 0.0819, 0.7436], ["S", "2i", 0.0878, 0.3231, 0.9243], ["S", "2i", 0.1097, 0.7005, 0.4563], ["S", "2i", 0.2863, 0.0247, 0.2078], ["S", "2i", 0.3464, 0.4357, 0.7556], ["S", "2i", 0.4301, 0.8091, 0.9096], ["S", "2i", 0.4722, 0.7721, 0.5469], ["O", "2i", 0.0026, 0.2937, 0.4357], ["O", "2i", 0.0548, 0.3405, 0.0404], ["O", "2i", 0.0667, 0.6255, 0.1454], ["O", "2i", 0.0818, 0.8239, 0.3876], ["O", "2i", 0.0891, 0.5694, 0.4009], ["O", "2i", 0.1129, 0.9655, 0.176], ["O", "2i", 0.1753, 0.1752, 0.8983], ["O", "2i", 0.2331, 0.5619, 0.7216], ["O", "2i", 0.2485, 0.1334, 0.2879], ["O", "2i", 0.272, 0.8993, 0.8556], ["O", "2i", 0.287, 0.4109, 0.8865], ["O", "2i", 0.299, 0.311, 0.7024], ["O", "2i", 0.3269, 0.8427, 0.6272], ["O", "2i", 0.3511, 0.6753, 0.4738], ["O", "2i", 0.3797, 0.7828, 0.0238], ["O", "2i", 0.3799, 0.092, 0.0929], ["O", "2i", 0.4093, 0.1442, 0.5287], ["O", "2i", 0.4009, 0.3499, 0.4057], ["O", "2i", 0.4305, 0.562, 0.2495], ["O", "2i", 0.448, 0.9139, 0.2375], ["O", "2i", 0.4889, 0.311, 0.1562]], "relaxed_in": "r²SCAN+rVV10", "starting_structure": "a measured one from the Crystallography Open Database"}, "values": {"stable_charges": null, "transition_levels": null, "formation_energy_with_fermi_level_at_valence_band_top_eV": null, "formation_energy_with_fermi_level_in_mid_gap_eV": null}, "ground_state": {"method": "r²SCAN+rVV10", "program": "our DFT code", "energy_above_hull_meV_per_atom": 0, "magnetic_order": "none"}, "notes_on_the_results": {"notes": ["Charges from +1 to −3 were calculated, in a supercell of 116 atoms whose images lie 11.1 Å apart. There, at one mean-value k-point, away from Γ, VASP relaxed 22 defect structures with PBEsol, and then, with r²SCAN+rVV10, the best at each charge that the defect held. A relaxation stops, often at its first step in the second functional, once it is predicted to gain under 4 meV more in the first or 8 meV in the second, and that gain is counted. One that runs out of steps may have up to 50 meV left. The size correction (after Kumagai and Oba) uses a static permittivity of 7 to 22 by axis. Of three sites it is on the one that is lowest at a charge of +1, by 0.14 and 0.47 eV in PBEsol. Its other charges were started only there, and on another site its levels may differ. Of the 21 sites that O has, only three were calculated.", "The band edges are HSE06's, by our DFT code, 6.0 eV apart. Aligned by the mean electrostatic potential, HSE06's valence-band top lies 0.66 eV below r²SCAN+rVV10's, and its conduction-band bottom 0.37 eV above r²SCAN+rVV10's, whose gap is 4.95 eV with the supercell's settings. These values leave out spin–orbit coupling, which narrows the ground state's gap by 0.16 eV. Unless it is said below, a deep level stays put while those edges move, so its depth changes by that edge's shift.", "The defect's levels aren't settled, since at a charge of 0 and −3 a run didn't finish or didn't settle.", "The study goes on without counting those runs of the defect, so none of the numbers below is settled. As the Fermi level rises through the gap, the defect's charge goes from +1 to −1, then −3. (+1/−1) lies 2.61 eV above the valence-band top and 3.37 eV below the conduction-band bottom. It takes more than one electron at once (negative U), and there the charge 0 lies 0.19 eV higher with its hole self-trapped (and its self-interaction taken out). (−1/−3) lies 3.95 eV above the valence-band top and 2.03 eV below the conduction-band bottom. It takes more than one electron at once, but there the charge −2 lies 0.00 eV higher, so near that a negative U isn't shown. A missing state could only deepen the donor level.", "At a charge of +1, it has 1 S at 1.55 Å, where O had 1 S at 1.44 Å. At a charge of −1, it has 1 Sb at 1.89 Å, where O had 1 S at 1.44 Å (of which 1 S is now 2.96 Å away), and lies 0.4 Å off the site, and one S atom has moved 1.2 Å away from the defect's site. At a charge of −3, it has 1 Sb at 1.88 Å, where O had 1 S at 1.44 Å (of which 1 S is now 3.34 Å away), and lies 0.3 Å off the site, and one S atom has moved 1.7 Å away from the defect's site.", "Formation energy, not settled: 0.51 eV with the Fermi level in mid-gap (−1.73 eV at the valence-band top and −6.54 eV at the conduction-band bottom), under the conditions of growth that favour the defect most, with chemical potentials, counted from the elements at 0 K, of −2.57 eV for F and −1.57 eV for O, in equilibrium with solid Sb₂(SO₄)₃ from OQMD, solid SO₂ from the Materials Project and solid SO₂F₂ from the Materials Project. Where the energy is below zero, the defect would form until it had moved the Fermi level.", "At a charge of 0 the defect can capture an electron from the conduction-band bottom, which frees 3.55 eV. Its luminescence isn't settled, since its levels aren't, so these numbers are only for information. The atoms then move, by 4.7 amu^½ Å in mass-weighted distance, and give 2.02 eV to phonons, so the emission peaks at 1.53 eV. Of that relaxation, 0.45 eV is the correction for the cell's size, mostly for the ions' polarisation beyond it. The motion and its forces are only those within the cell. By the forces that set off that motion, the phonons' mean energy is 83 meV, and so the Huang–Rhys factor is 24. That makes the band 0.96 eV wide at half its height in the cold, and 1.00 eV at 300 K. The two states' parabolas cross 0.29 eV up, which is the classical barrier to capture without light. Any error in HSE06's gap passes into these energies. This capture is at the level (0/−1), 2.42 eV above the valence-band top and 3.55 eV below the conduction-band bottom. That isn't among the levels above, since the state at a charge of 0 misses being stable by 0.19 eV where it comes nearest. In that state the hole traps itself. 35% of its orbital is on one S, with 59% in all on three O nearby. The S's 3 bonds to O, of 1.44 to 1.86 Å, shorten by between 0.01 and 0.26 Å. The S moves 0.28 Å relative to those neighbours. Another bond of 2.09 Å, between one O and one Sb, lengthens by 0.22 Å.", "At a charge of 0 and −3 at least one starting structure didn't settle, or rearranged the whole cell, and is left out.", "The remaining notes are on the crystal's structure and ground state.", "The ground state's band edges weren't searched for again with spin–orbit coupling, so its gap with that may be too wide."]}, "run_times": {"this_property": ["Our DFT code, r²SCAN single point, 2 runs (58 atoms): 12 s (12 k-points) and 37 s (60 k-points) on 16 vCPUs (AMD EPYC).", "Our DFT code, r²SCAN single point with band energies, 3 runs (58 atoms): from 29 s (30 k-points, bands at 4 k-points) to 54 s (12 k-points, bands at 87 k-points) on 16 vCPUs (AMD EPYC), summing to 2.1 min.", "Our DFT code, HSE06 single point with band energies (58 atoms, 8 k-points, bands at 4 k-points): 6.4 min on 32 vCPUs (AMD EPYC).", "Our DFT code, r²SCAN DFPT Γ-point phonons, permittivity and Born charges with their ground state (58 atoms, 12 k-points, further k-points of its own for the field's response): 4.3 min on 16 vCPUs (AMD EPYC).", "pydefect, finite-size charge corrections, 29 runs: 2 to 3 s each on 4 vCPUs, summing to 78 s.", "Its runs, timed or not, include those on the perfect crystal, and any on an element, but not those behind its hull of competing phases."]}}